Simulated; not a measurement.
{"formula": "AgGaTe2", "space_group": "I-42d", "property": "relaxed structure and ground state", "method": {"name": "HSEsol", "program": "dft", "in_general": "The crystal is relaxed with density functional theory in a plane-wave PAW code, using HSEsol, a hybrid of PBEsol with a quarter of exact exchange at short range, with spin. DFT starts from a learned potential's guess (PET-MAD or PET-OMat) where that lies near the starting structure, and from the starting structure too where the guess goes far. A few collinear magnetic orders are tried wherever a moment survives, and the relaxation keeps the starting symmetry unless such an order lowers it. All this is at 0 K, for perfectly ordered crystals, without zero-point energy, spin–orbit coupling, a Hubbard U or long-range dispersion forces. Here r²SCAN relaxes each crystal first and searches its magnetic orders. HSEsol then relaxes it again on a coarser k-mesh, and its energy is corrected to the usual mesh by the change that r²SCAN shows between the two. In HSE06, where we tested it, that leaves an error of about 2 meV per atom in an insulator, and up to 20 in a metal. Where both functionals give a crystal no moments and a gap of over 0.15 eV, and r²SCAN shows that the coarser mesh displaces its structure, that is corrected in the same way.", "caveats": ["Spin–orbit coupling, which is left out, may narrow this gap. In our tests on 257 tellurides, pooled over methods from PBE and r²SCAN to hybrids and G₀W₀, it took 0.2 eV off the gap in the median, and up to 0.6.", "HSEsol keeps HSE06's screening length, which HSE06's authors chose partly by its agreement with 13 solids' measured band gaps, and this crystal may have been among them."]}, "structure": {"cell": {"a": 6.29, "c": 12.016}, "sites": [["Ag", "4a", 0, 0, 0], ["Ga", "4b", 0, 0, 0.5], ["Te", "8d", 0.2687, 0.25, 0.125]], "relaxed_in": "HSEsol", "starting_structure": "a measured one from the Crystallography Open Database", "before_relaxation": {"space_group": "I-42d", "cell": {"a": 6.288, "c": 11.94}, "sites": [["Ag", "4a", 0, 0, 0], ["Ga", "4b", 0, 0, 0.5], ["Te", "8d", 0.26, 0.25, 0.125]]}}, "values": {"volume_Å3_per_atom": 29.71, "density_g_per_cm3": 6.05, "formation_energy_eV_per_atom": -0.367, "band_gap_eV": 1.21, "least_direct_gap_eV": 1.21, "magnetic_order": "none"}, "measured": ["Measured at an unlisted temperature: a = 6.288 Å and c = 11.940 Å (Hahn et al., Zeitschrift für anorganische und allgemeine Chemie, 1953; COD 1509354). The relaxed volume is 0.7% larger. In the measured cell, the relaxed fractional coordinates put every atom within 0.06 Å of its measured place."], "notes_on_the_results": {"notes": ["Relaxed AgGaTe₂: space group I-42d, 8 atoms in the primitive cell, 29.71 Å³ per atom, 6.05 g/cm³", "Neighbours: Ag has 4 Te at 2.75 Å [AgTe₄ tetrahedron, angles 107 to 114°]. Ga has 4 Te at 2.62 Å [GaTe₄ tetrahedron]. Te has 2 Ga at 2.62 Å and 2 Ag at 2.75 Å.", "Formation energy: −0.367 eV per atom, from fcc Ag (space group Fm-3m), α-Ga (space group Cmce) and trigonal Te (space group P3_121).", "Magnetism: no moments. No lower state with moments came from a search in r²SCAN, or from a start with high spins in HSEsol.", "r²SCAN had relaxed the crystal to 30.70 Å³ per atom.", "Band gap (HSEsol): 1.21 eV, direct, at Γ. Spin–orbit coupling, which is left out, may narrow this gap. In our tests on 257 tellurides, pooled over methods from PBE and r²SCAN to hybrids and G₀W₀, it took 0.2 eV off the gap in the median, and up to 0.6. On this structure r²SCAN's gap is 0.86 eV, and direct."]}, "run_times": {"this_calculation": ["r²SCAN single point, 5 runs (8 atoms): from 4 s (32 k-points) to 37 s (36 k-points, spin-polarised) on 4 vCPUs, summing to 87 s.", "r²SCAN relaxation (8 atoms, 75 k-points, 4 steps): 29 s on 4 vCPUs (Intel Xeon 6975P-C).", "HSEsol single point, 5 runs (8 atoms): from 28 s (75 k-points) to 2.2 min (32 k-points, spin-polarised) on 16 vCPUs, summing to 5.0 min.", "PBEsol+U single point (8 atoms, 16 k-points, spin-polarised): 6 s on 4 vCPUs (Intel Xeon 6975P-C).", "HSEsol relaxation (8 atoms, 32 k-points, 4 steps): 83 s on 16 vCPUs (AMD EPYC).", "r²SCAN single point with band energies, 2 runs (8 atoms, 5×5×5 k-mesh): 8 s (bands at 3 k-points) and 23 s (bands at 61 k-points) on 4 vCPUs (AMD EPYC).", "HSEsol single point with band energies (8 atoms, 75 k-points, bands at 1 k-point): 35 s on 16 vCPUs (AMD EPYC).", "Together these used 2.0 vCPU-hours."]}}